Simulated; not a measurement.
{"formula": "Na6Br5Cl", "space_group": "C2/m", "property": "orbital make-up of the electronic states", "method": {"name": "r²SCAN+rVV10, with Löwdin's projections of the states", "program": "our DFT code", "known_error": "In our tests on 61 crystals, our DFT code and VASP agreed within 0.05 eV on a centre and 1 point on a share nine times in ten, but another choice of orbitals often changes a share by 10 to 60% of itself, and typically moves a centre by 0.1 eV, or by 0.3 for an early metal's d and 0.7 for a metal's p."}, "notes": ["Our DFT code projects the states on free atoms' orbitals, made orthogonal by Löwdin's method, and our own script averages over energy, so counts and shares are approximate.", "A shell's centre is the mean energy of the middle 80% of its filled states, over all its element's atoms, and its marks are the means around their 10% and 90% points. Its count includes its share of the bonds, so a formally empty shell has one too.", "Energies are from the valence-band top, and states are counted down to −17 eV. A shell may have gaps between its marks, so its centre is a mean and needn't be a level. Weight in a distant band can pull a mark far out, and the centre too.", "The shares of the highest filled and the lowest empty state are means over any states that are degenerate with them. Those within 0.3 eV can differ, since a flatter band nearby can outweigh that state.", "These states are calculated without spin–orbit coupling, which would split Br 4p.", "The remaining notes are on the crystal's structure and ground state.", "The gap of a halide in r²SCAN+rVV10 is typically 25 to 35% too narrow, by our tests."], "caution": "Some of these results are doubtful; see the notes after them.", "values": {"filled_shells": {"Br 4p": {"electrons_per_atom": 5.7, "centre_eV": -0.88, "lower_mark_eV": -1.8, "upper_mark_eV": -0.3}, "Cl 3p": {"electrons_per_atom": 5.8, "centre_eV": -1.45, "lower_mark_eV": -2.0, "upper_mark_eV": -0.7}}, "shares_within_0.3_eV_of_the_valence_band_top_percent": {"Br 4p": 98, "Cl 3p": 2, "the rest": 1}, "shares_within_0.3_eV_of_the_conduction_band_bottom_percent": {"Br 4p": 2, "the rest": 98}, "shares_of_the_highest_filled_state_percent": {"Br 4p": 97, "Cl 3p": 2}, "shares_of_the_lowest_empty_state_percent": {"the rest": 100}}, "structure": {"cell": {"a": 7.16, "b": 12.399, "c": 7.158, "beta": 109.49}, "sites": [["Na", "4i", 0.2578, 0, 0.7448], ["Na", "8j", 0.2438, 0.338, 0.7455], ["Br", "2a", 0, 0, 0], ["Br", "4g", 0, 0.3324, 0], ["Br", "4h", 0, 0.1667, 0.5], ["Cl", "2d", 0, 0.5, 0.5]], "relaxed_in": "r²SCAN+rVV10", "starting_structure": "a calculated one from the Alexandria database"}, "ground_state": {"method": "r²SCAN+rVV10", "program": "our DFT code", "energy_above_hull_meV_per_atom": 4, "magnetic_order": "none"}, "notes_on_the_results": {"notes": ["The rest of the states lies in shells that aren't named, such as most elements' outer s, or in no orbital, as between the atoms. At the conduction-band bottom it is so large that the named shells are a poor description. Most metals' empty p shells aren't projected on, so their neighbours' counts and shares take in part of that weight."]}, "run_times": {"this_property": ["Our DFT code, r²SCAN+rVV10 single point with density of states (12 atoms, 100 k-points, 900-point k-mesh for the density of states): 41 s on 16 vCPUs (Intel Xeon)."]}}